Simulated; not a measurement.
{"formula": "KCuZrTeS2", "space_group": "Cmcm", "property": "optical response and colour of a metal", "method": {"name": "r²SCAN+rVV10", "program": "dft", "known_error": "In our tests on 21 metals, its reflectance near 633 nm missed the measured one by 4 percentage points in the median, but by 19 to 28 in copper, TiN and AuAl₂, and in an earlier test by 38 in VN."}, "notes": ["The spectrum is that of independent particles, without local fields or spin–orbit coupling. The free electrons' damping isn't calculated, but taken as 0.1 eV. The transitions between bands are smeared by 0.1 eV, and their lifetimes, which would smooth peaks and dips, are left out.", "A reflectance is a flat surface's at normal incidence, and the colour is that of its mirror reflection in daylight. They and ε are means over polarisations. The film is free-standing and has that mean ε, and the sunlight is AM1.5G. The sphere is far smaller than the wavelength, and a value for a range is a mean over photon energy. The dip is the lowest clear local minimum from 390 to 750 nm, and its place is only rough.", "The remaining notes are on the crystal's structure and ground state.", "r²SCAN+rVV10 puts Cu's and Ag's filled d levels too high, so such a compound's gap is typically 0.6 to 1.1 eV too narrow, and can close."], "caution": "Some of these results are doubtful; see the notes after them.", "structure": {"cell": {"a": 3.822, "b": 15.226, "c": 10.348}, "sites": [["K", "4c", 0, 0.2182, 0.25], ["Cu", "4c", 0, 0.5218, 0.25], ["Zr", "4a", 0, 0, 0], ["Te", "4c", 0, 0.9078, 0.25], ["S", "8f", 0, 0.3946, 0.5684]], "relaxed_in": "r²SCAN+rVV10", "starting_structure": "a calculated one from the Open Quantum Materials Database"}, "values": {"unscreened_plasma_energy_of_free_electrons_eV": null, "polarisation_of_plasmon_and_onset": "none, as they are those of the mean ε", "lowest_plasmon_eV": null, "interband_onset_eV": null, "reflectance_percent": {"450 nm": 39, "550 nm": 31, "633 nm": 36, "650 nm": 36}, "permittivity_at_633_nm": {"ε1": 7.9, "ε2": 8.5}, "dip_in_reflectance": {"wavelength_nm": 560, "reflectance_percent": 30}, "interband_ε2": {"0.5 eV": 0.72, "0.75 eV": 0.62, "1 eV": 1.8, "1.25 eV": 1.6, "1.5 eV": 2.0, "2 eV": 7.9, "3 eV": 5.2, "5 eV": 5.3}, "colour_CIELAB": {"L*": 64, "a*": 5, "b*": -6, "C*": 8}, "sunlight_absorbed_by_an_opaque_piece_percent": 70, "daylight_through_a_10_nm_film_percent": 48, "width_of_hyperbolic_range_eV": 0.0, "absorption_of_a_small_sphere_in_water_um2_per_um3": {"400 to 700 nm": 13, "700 to 1350 nm": 1.1}, "mean_interband_ε2_from_800_to_2500_nm": 1.3}, "ground_state": {"method": "r²SCAN+rVV10", "program": "dft", "energy_above_hull_meV_per_atom": 37, "magnetic_order": "none"}, "notes_on_the_results": {"notes": ["In this method it is a semimetal, whose few free carriers depend on how the Fermi level is smeared. Their plasma energy comes out about 0.4 eV (0.6 along a, 0.1 along b and 0.3 along c), which is too rough to count as a value, and the plasmon gets none either.", "Up to 8 eV, the mean ε₂ of the transitions between bands has local peaks of 9.4 at 1.9 eV, 11 at 2.6 eV and 8.4 at 5.7 eV. It is already over 1 at 0.3 eV, the lowest energy that is looked at, so no onset is given. But it falls under 1 higher up. Counting only energies below 5 eV, it stays there longest from 0.40 eV, and that stretch ends at 0.83 eV.", "At 633 nm, by axis, ε is 12 + 4.9i along a, 8.8 + 1.8i along b and 2.7 + 19i along c. Depending on the polarisation, it reflects 33% along a, 25% along b and 51% along c, a contrast of 25 points by the unrounded values.", "Between 0.5 and 5 eV, a small sphere of it in water absorbs with its most prominent peak at 3.02 eV, where its cross-section for each volume is 31 μm² per μm³ and ε is −1.1 + 5.2i for the polarisation that absorbs most. The sphere's plasmon needs ε₁ near −3.5 and a small ε₂.", "From 6.24 eV to 7.48 eV, ε₁ is negative for one polarisation and positive for another, and that is the widest of several such stretches. But to count as hyperbolic it has to be larger in size than ε₂ in both, and no such range is 0.05 eV wide. Within that stretch it comes nearest at 6.36 eV, where ε is −1.2 + 7.4i along a, 2.4 + 7.4i along b and 0.21 + 5.3i along c."]}, "run_times": {"this_property": ["r²SCAN+rVV10 single point with independent-particle optics (12 atoms, 240 k-points, 120-point k-mesh for the optics, 162 bands, k·p interpolation between the k-points): 47 s on 16 vCPUs (Intel Xeon)."]}}